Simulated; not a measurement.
{"formula": "Tl2Ti2O7", "space_group": "C2/m", "property": "Bader charges", "method": {"name": "r²SCAN, with Bader's analysis of the density", "program": "our DFT code", "known_error": "In our tests on over 100 crystals, our DFT code's and VASP's mean charges of an element differed by 0.01 e in the median, and by about 0.3 e at most, in perchlorates, where our DFT code's match a calculation with all the electrons."}, "notes": ["Sites are numbered by element in the order of the structure's list, and are given only where an element's atoms differ by 0.05 e or more.", "A Bader charge is not an oxidation state: in a salt it's usually smaller, and in an alloy it also counts how the atoms share the space.", "Our own script averages the atoms' charges, and gives any maximum of the density on a bond between two like atoms of a non-metal or metalloid to those atoms.", "The values leave out spin–orbit coupling.", "The remaining notes are on the crystal's structure and ground state.", "The gap in r²SCAN is typically 20 to 30% too narrow, by our tests."], "values": {"mean_charges_e": {"Tl": 1.72, "Ti": 2.29, "O": -1.14}, "charges_of_unlike_sites_e": {"O1": -1.15, "O2": -1.19, "O3": -1.12}, "mean_basin_volumes_Å3": {"Tl": 16.5, "Ti": 7.9, "O": 16.0}}, "structure": {"cell": {"a": 6.656, "b": 9.317, "c": 5.272, "beta": 100.8}, "sites": [["Tl", "4g", 0, 0.309, 0], ["Ti", "4i", 0.2473, 0, 0.4038], ["O", "2c", 0, 0, 0.5], ["O", "4i", 0.4282, 0, 0.7189], ["O", "8j", 0.2345, 0.1658, 0.2134]], "relaxed_in": "r²SCAN", "starting_structure": "a calculated one, made by putting other elements into a structure from the Materials Project or the Crystallography Open Database and relaxing it with the learned potential PET-OMat"}, "ground_state": {"method": "r²SCAN", "program": "our DFT code", "energy_above_hull_meV_per_atom": 61, "magnetic_order": "none"}, "run_times": {"this_property": ["Our DFT code, r²SCAN single point with Bader charges (11 atoms, 240 k-points): 22 s on 4 vCPUs (Intel Xeon)."]}}